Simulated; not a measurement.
{"formula": "C12H10Br2FeN2O6", "space_group": "P2_1/c", "property": "infrared spectrum", "method": {"name": "r²SCAN+rVV10, from the harmonic vibrations at Γ and the Born charges, with those charges from Berry phases, and with the electronic permittivity in HSE06", "program": "dft", "known_error": "In our tests of r²SCAN on 200 measured infrared and Raman lines of 41 crystals, half of the frequencies were within 1.6% and nine in ten within 7%, soft ones worst, but no intensity was compared with a measurement; none of those tests was on a magnet."}, "notes": ["In our tests HSE06's electronic permittivity was 5% below the measured one in MnO, and 7 to 25% below PBEsol+U's in four oxides.", "By symmetry, the optical modes are 48Ag + 48Bg, seen in Raman spectra alone; and 50Au + 49Bu, seen in infrared spectra alone.", "Only a few kinds of bond are examined in naming a mode's motion, so it may also stretch others.", "The lines are at their harmonic, transverse frequencies. Stability away from Γ wasn't calculated. Intensities are areas, averaged over directions and for a mole of the formula as it's written. A relative one has the largest as 100, and is null where symmetry forbids the line. Brackets give the direction of the field that is absorbed. Only the main shares of the kinetic energy are given.", "Harmonic stretches of bonds to H lie several per cent above the real ones.", "The remaining notes are on the crystal's structure and ground state.", "Without a U, the gap in r²SCAN+rVV10 of a compound with moments on an open d shell can be several times too narrow.", "r²SCAN+rVV10 can choose the wrong magnetic order, or give one to a crystal that really has none."], "caution": "The crystal's structure or ground state is in some doubt; see the notes after the results.", "values": {"infrared_active_lines": 99, "strongest_line_cm-1": 3098, "its_intensity_km_per_mol": 5964, "total_intensity_km_per_mol": 19118, "highest_polar_longitudinal_frequency_cm-1": 3436, "lines": [{"frequency_cm-1": 34, "symmetry": "Ag", "relative_intensity": null, "raman_active": true, "kinetic_energy": "Br 86%"}, {"frequency_cm-1": 41, "symmetry": "Bu (⊥ b)", "relative_intensity": 0, "raman_active": false, "kinetic_energy": "Br 60%, O 16%"}, {"frequency_cm-1": 55, "symmetry": "Au (∥ b)", "relative_intensity": 0, "raman_active": false, "kinetic_energy": "Br 47%, O 17%, Fe 17%"}, {"frequency_cm-1": 56, "symmetry": "Ag", "relative_intensity": null, "raman_active": true, "kinetic_energy": "Br 74%, C 15%"}, {"frequency_cm-1": 66, "symmetry": "Bg", "relative_intensity": null, "raman_active": true, "kinetic_energy": "Br 83%"}, {"frequency_cm-1": 66, "symmetry": "Bu (⊥ b)", "relative_intensity": 0, "raman_active": false, "kinetic_energy": "Br 59%, C 20%"}, {"frequency_cm-1": 70, "symmetry": "Au (∥ b)", "relative_intensity": 0, "raman_active": false, "kinetic_energy": "O 32%, Fe 30%, C 21%"}, {"frequency_cm-1": 83, "symmetry": "Ag", "relative_intensity": null, "raman_active": true, "kinetic_energy": "Br 37%, C 26%, O 22%"}, {"frequency_cm-1": 87, "symmetry": "Bg", "relative_intensity": null, "raman_active": true, "kinetic_energy": "Br 50%, C 29%"}, {"frequency_cm-1": 90, "symmetry": "Bu (⊥ b)", "relative_intensity": 0, "raman_active": false, "kinetic_energy": "Br 28%, C 26%, O 25%"}, {"frequency_cm-1": 91, "symmetry": "Au (∥ b)", "relative_intensity": 0, "raman_active": false, "kinetic_energy": "Br 89%"}, {"frequency_cm-1": 91, "symmetry": "Bg", "relative_intensity": null, "raman_active": true, "kinetic_energy": "Br 96%"}, {"frequency_cm-1": 97, "symmetry": "Au (∥ b)", "relative_intensity": 0, "raman_active": false, "kinetic_energy": "Br 40%, C 34%"}, {"frequency_cm-1": 99, "symmetry": "Bg", "relative_intensity": null, "raman_active": true, "kinetic_energy": "O 56%, C 29%"}, {"frequency_cm-1": 101, "symmetry": "Ag", "relative_intensity": null, "raman_active": true, "kinetic_energy": "O 46%, C 39%", "motion": "shifts C₆H₃O₂N groups"}, {"frequency_cm-1": 115, "symmetry": "Ag", "relative_intensity": null, "raman_active": true, "kinetic_energy": "C 40%, Br 25%, O 21%"}, {"frequency_cm-1": 125, "symmetry": "Bu (⊥ b)", "relative_intensity": 0, "raman_active": false, "kinetic_energy": "O 58%, Fe 16%"}, {"frequency_cm-1": 135, "symmetry": "Au (∥ b)", "relative_intensity": 0, "raman_active": false, "kinetic_energy": "O 41%, Fe 24%, C 15%"}, {"frequency_cm-1": 135, "symmetry": "Bg", "relative_intensity": null, "raman_active": true, "kinetic_energy": "C 47%, O 44%"}, {"frequency_cm-1": 136, "symmetry": "Ag", "relative_intensity": null, "raman_active": true, "kinetic_energy": "O 71%, C 18%", "motion": "turns C₆H₃O₂N groups"}, {"frequency_cm-1": 145, "symmetry": "Bu (⊥ b)", "relative_intensity": 0, "raman_active": false, "kinetic_energy": "O 41%, C 23%, Fe 22%"}, {"frequency_cm-1": 152, "symmetry": "Au (∥ b)", "relative_intensity": 0, "raman_active": false, "kinetic_energy": "O 47%, Fe 17%, C 17%"}, {"frequency_cm-1": 153, "symmetry": "Bu (⊥ b)", "relative_intensity": 0, "raman_active": false, "kinetic_energy": "C 39%, O 27%, Fe 26%"}, {"frequency_cm-1": 155, "symmetry": "Ag", "relative_intensity": null, "raman_active": true, "kinetic_energy": "O 53%, C 31%"}, {"frequency_cm-1": 158, "symmetry": "Bg", "relative_intensity": null, "raman_active": true, "kinetic_energy": "O 62%, C 25%"}, {"frequency_cm-1": 161, "symmetry": "Bg", "relative_intensity": null, "raman_active": true, "kinetic_energy": "O 35%, C 35%, N 24%", "motion": "turns C₆H₃O₂N groups"}, {"frequency_cm-1": 174, "symmetry": "Au (∥ b)", "relative_intensity": 0, "raman_active": false, "kinetic_energy": "O 65%, C 26%"}, {"frequency_cm-1": 175, "symmetry": "Bu (⊥ b)", "relative_intensity": 0, "raman_active": false, "kinetic_energy": "O 88%"}, {"frequency_cm-1": 178, "symmetry": "Ag", "relative_intensity": null, "raman_active": true, "kinetic_energy": "O 74%, C 19%"}, {"frequency_cm-1": 181, "symmetry": "Bg", "relative_intensity": null, "raman_active": true, "kinetic_energy": "O 83%"}, {"frequency_cm-1": 184, "symmetry": "Au (∥ b)", "relative_intensity": 0, "raman_active": false, "kinetic_energy": "O 70%, C 19%"}, {"frequency_cm-1": 186, "symmetry": "Bg", "relative_intensity": null, "raman_active": true, "kinetic_energy": "C 48%, O 43%", "motion": "bends C₆H₃O₂N groups"}, {"frequency_cm-1": 195, "symmetry": "Ag", "relative_intensity": null, "raman_active": true, "kinetic_energy": "O 57%, C 26%"}, {"frequency_cm-1": 197, "symmetry": "Au (∥ b)", "relative_intensity": 0, "raman_active": false, "kinetic_energy": "Fe 32%, O 32%, C 25%"}, {"frequency_cm-1": 200, "symmetry": "Bu (⊥ b)", "relative_intensity": 0, "raman_active": false, "kinetic_energy": "O 36%, C 27%, Fe 27%"}, {"frequency_cm-1": 200, "symmetry": "Bg", "relative_intensity": null, "raman_active": true, "kinetic_energy": "O 66%, C 21%", "motion": "turns C₆H₃O₂N groups"}, {"frequency_cm-1": 202, "symmetry": "Au (∥ b)", "relative_intensity": 0, "raman_active": false, "kinetic_energy": "C 36%, Fe 24%, O 21%"}, {"frequency_cm-1": 205, "symmetry": "Ag", "relative_intensity": null, "raman_active": true, "kinetic_energy": "O 44%, C 36%", "motion": "bends C₆H₃O₂N groups"}, {"frequency_cm-1": 208, "symmetry": "Bu (⊥ b)", "relative_intensity": 0, "raman_active": false, "kinetic_energy": "C 40%, Fe 21%"}, {"frequency_cm-1": 220, "symmetry": "Bu (⊥ b)", "relative_intensity": 0, "raman_active": false, "kinetic_energy": "Fe 48%, O 21%, C 19%"}, {"frequency_cm-1": 220, "symmetry": "Au (∥ b)", "relative_intensity": 0, "raman_active": false, "kinetic_energy": "C 55%, Fe 28%"}, {"frequency_cm-1": 227, "symmetry": "Bg", "relative_intensity": null, "raman_active": true, "kinetic_energy": "C 66%, O 19%", "motion": "bends C₆H₃O₂N groups"}, {"frequency_cm-1": 228, "symmetry": "Ag", "relative_intensity": null, "raman_active": true, "kinetic_energy": "C 64%, O 19%", "motion": "bends C₆H₃O₂N groups"}, {"frequency_cm-1": 233, "symmetry": "Au (∥ b)", "relative_intensity": 0, "raman_active": false, "kinetic_energy": "C 33%, Fe 29%, O 20%"}, {"frequency_cm-1": 233, "symmetry": "Bu (⊥ b)", "relative_intensity": 0, "raman_active": false, "kinetic_energy": "Fe 46%, O 39%"}, {"frequency_cm-1": 241, "symmetry": "Bu (⊥ b)", "relative_intensity": 0, "raman_active": false, "kinetic_energy": "C 60%, O 16%"}, {"frequency_cm-1": 248, "symmetry": "Au (∥ b)", "relative_intensity": 0, "raman_active": false, "kinetic_energy": "O 59%, Fe 30%"}, {"frequency_cm-1": 262, "symmetry": "Ag", "relative_intensity": null, "raman_active": true, "kinetic_energy": "O 74%"}, {"frequency_cm-1": 263, "symmetry": "Bg", "relative_intensity": null, "raman_active": true, "kinetic_energy": "O 63%, C 23%", "motion": "shifts H₂O groups"}, {"frequency_cm-1": 264, "symmetry": "Au (∥ b)", "relative_intensity": 1, "raman_active": false, "kinetic_energy": "O 61%", "motion": "shifts H₂O groups"}, {"frequency_cm-1": 277, "symmetry": "Bu (⊥ b)", "relative_intensity": 2, "raman_active": false, "kinetic_energy": "O 78%"}, {"frequency_cm-1": 300, "symmetry": "Bu (⊥ b)", "relative_intensity": 0, "raman_active": false, "kinetic_energy": "C 38%, O 30%, Br 24%"}, {"frequency_cm-1": 300, "symmetry": "Bg", "relative_intensity": null, "raman_active": true, "kinetic_energy": "C 38%, Br 28%, O 28%"}, {"frequency_cm-1": 301, "symmetry": "Ag", "relative_intensity": null, "raman_active": true, "kinetic_energy": "C 44%, O 32%, Br 16%", "motion": "bends C₆H₃O₂N groups"}, {"frequency_cm-1": 303, "symmetry": "Au (∥ b)", "relative_intensity": 0, "raman_active": false, "kinetic_energy": "C 40%, O 33%, Br 19%", "motion": "bends C₆H₃O₂N groups"}, {"frequency_cm-1": 333, "symmetry": "Au (∥ b)", "relative_intensity": 0, "raman_active": false, "kinetic_energy": "C 48%, N 20%, Br 16%"}, {"frequency_cm-1": 334, "symmetry": "Ag", "relative_intensity": null, "raman_active": true, "kinetic_energy": "C 46%, Br 22%, N 19%"}, {"frequency_cm-1": 334, "symmetry": "Bg", "relative_intensity": null, "raman_active": true, "kinetic_energy": "C 48%, N 19%"}, {"frequency_cm-1": 335, "symmetry": "Bu (⊥ b)", "relative_intensity": 0, "raman_active": false, "kinetic_energy": "C 48%, N 19%, Br 15%"}, {"frequency_cm-1": 368, "symmetry": "Ag", "relative_intensity": null, "raman_active": true, "kinetic_energy": "O 72%", "motion": "shifts H₂O groups"}, {"frequency_cm-1": 371, "symmetry": "Bg", "relative_intensity": null, "raman_active": true, "kinetic_energy": "O 62%, C 21%", "motion": "shifts H₂O groups"}, {"frequency_cm-1": 391, "symmetry": "Au (∥ b)", "relative_intensity": 1, "raman_active": false, "kinetic_energy": "O 46%, C 29%"}, {"frequency_cm-1": 398, "symmetry": "Bu (⊥ b)", "relative_intensity": 0, "raman_active": false, "kinetic_energy": "O 53%, C 23%"}, {"frequency_cm-1": 407, "symmetry": "Ag", "relative_intensity": null, "raman_active": true, "kinetic_energy": "C 52%, O 32%", "motion": "bends C₆H₃O₂N groups"}, {"frequency_cm-1": 414, "symmetry": "Bu (⊥ b)", "relative_intensity": 0, "raman_active": false, "kinetic_energy": "C 51%, O 32%", "motion": "bends C₆H₃O₂N groups"}, {"frequency_cm-1": 415, "symmetry": "Bg", "relative_intensity": null, "raman_active": true, "kinetic_energy": "C 48%, O 38%", "motion": "bends C₆H₃O₂N groups"}, {"frequency_cm-1": 419, "symmetry": "Au (∥ b)", "relative_intensity": 0, "raman_active": false, "kinetic_energy": "C 55%, O 23%", "motion": "bends C₆H₃O₂N groups"}, {"frequency_cm-1": 423, "symmetry": "Ag", "relative_intensity": null, "raman_active": true, "kinetic_energy": "C 40%, O 40%", "motion": "bends C₆H₃O₂N groups"}, {"frequency_cm-1": 428, "symmetry": "Bg", "relative_intensity": null, "raman_active": true, "kinetic_energy": "O 42%, C 34%", "motion": "bends C₆H₃O₂N groups"}, {"frequency_cm-1": 435, "symmetry": "Bu (⊥ b)", "relative_intensity": 0, "raman_active": false, "kinetic_energy": "O 44%, C 30%"}, {"frequency_cm-1": 443, "symmetry": "Au (∥ b)", "relative_intensity": 0, "raman_active": false, "kinetic_energy": "O 59%, C 17%"}, {"frequency_cm-1": 480, "symmetry": "Ag", "relative_intensity": null, "raman_active": true, "kinetic_energy": "C 60%, N 25%", "motion": "bends C₆H₃O₂N groups"}, {"frequency_cm-1": 485, "symmetry": "Bg", "relative_intensity": null, "raman_active": true, "kinetic_energy": "C 61%, N 21%", "motion": "bends C₆H₃O₂N groups"}, {"frequency_cm-1": 486, "symmetry": "Bu (⊥ b)", "relative_intensity": 0, "raman_active": false, "kinetic_energy": "C 57%, N 28%", "motion": "bends C₆H₃O₂N groups"}, {"frequency_cm-1": 490, "symmetry": "Au (∥ b)", "relative_intensity": 0, "raman_active": false, "kinetic_energy": "C 60%, N 25%", "motion": "bends C₆H₃O₂N groups"}, {"frequency_cm-1": 587, "symmetry": "Bg", "relative_intensity": null, "raman_active": true, "kinetic_energy": "C 58%, O 31%", "motion": "bends C₆H₃O₂N groups"}, {"frequency_cm-1": 588, "symmetry": "Bu (⊥ b)", "relative_intensity": 1, "raman_active": false, "kinetic_energy": "C 56%, O 32%", "motion": "bends C₆H₃O₂N groups"}, {"frequency_cm-1": 589, "symmetry": "Au (∥ b)", "relative_intensity": 0, "raman_active": false, "kinetic_energy": "C 57%, O 32%", "motion": "bends C₆H₃O₂N groups"}, {"frequency_cm-1": 590, "symmetry": "Ag", "relative_intensity": null, "raman_active": true, "kinetic_energy": "C 56%, O 32%", "motion": "bends C₆H₃O₂N groups"}, {"frequency_cm-1": 662, "symmetry": "Bg", "relative_intensity": null, "raman_active": true, "kinetic_energy": "H 76%", "motion": "turns H₂O groups"}, {"frequency_cm-1": 667, "symmetry": "Au (∥ b)", "relative_intensity": 0, "raman_active": false, "kinetic_energy": "H 52%, C 23%, N 15%"}, {"frequency_cm-1": 675, "symmetry": "Bu (⊥ b)", "relative_intensity": 3, "raman_active": false, "kinetic_energy": "C 44%, N 38%", "motion": "bends C₆H₃O₂N groups"}, {"frequency_cm-1": 676, "symmetry": "Ag", "relative_intensity": null, "raman_active": true, "kinetic_energy": "C 44%, N 37%", "motion": "bends C₆H₃O₂N groups"}, {"frequency_cm-1": 677, "symmetry": "Au (∥ b)", "relative_intensity": 2, "raman_active": false, "kinetic_energy": "H 43%, C 28%, N 24%"}, {"frequency_cm-1": 688, "symmetry": "Bg", "relative_intensity": null, "raman_active": true, "kinetic_energy": "C 39%, N 31%, H 20%", "motion": "bends C₆H₃O₂N groups"}, {"frequency_cm-1": 694, "symmetry": "Bu (⊥ b)", "relative_intensity": 7, "raman_active": false, "kinetic_energy": "H 85%", "motion": "turns H₂O groups"}, {"frequency_cm-1": 695, "symmetry": "Ag", "relative_intensity": null, "raman_active": true, "kinetic_energy": "H 94%", "motion": "turns H₂O groups"}, {"frequency_cm-1": 704, "symmetry": "Ag", "relative_intensity": null, "raman_active": true, "kinetic_energy": "C 49%, H 31%, N 19%", "motion": "bends C₆H₃O₂N groups"}, {"frequency_cm-1": 706, "symmetry": "Bu (⊥ b)", "relative_intensity": 1, "raman_active": false, "kinetic_energy": "C 44%, H 36%, N 19%", "motion": "bends C₆H₃O₂N groups"}, {"frequency_cm-1": 707, "symmetry": "Au (∥ b)", "relative_intensity": 0, "raman_active": false, "kinetic_energy": "C 48%, H 29%, N 21%", "motion": "bends C₆H₃O₂N groups"}, {"frequency_cm-1": 710, "symmetry": "Bg", "relative_intensity": null, "raman_active": true, "kinetic_energy": "C 44%, H 33%, N 20%", "motion": "bends C₆H₃O₂N groups"}, {"frequency_cm-1": 719, "symmetry": "Bg", "relative_intensity": null, "raman_active": true, "kinetic_energy": "C 49%, H 23%, O 22%", "motion": "bends C₆H₃O₂N groups"}, {"frequency_cm-1": 730, "symmetry": "Ag", "relative_intensity": null, "raman_active": true, "kinetic_energy": "C 53%, O 22%, H 17%", "motion": "bends C₆H₃O₂N groups"}, {"frequency_cm-1": 732, "symmetry": "Au (∥ b)", "relative_intensity": 3, "raman_active": false, "kinetic_energy": "C 44%, H 26%, O 23%", "motion": "bends C₆H₃O₂N groups"}, {"frequency_cm-1": 741, "symmetry": "Bu (⊥ b)", "relative_intensity": 0, "raman_active": false, "kinetic_energy": "C 50%, O 26%, H 20%", "motion": "bends C₆H₃O₂N groups"}, {"frequency_cm-1": 767, "symmetry": "Au (∥ b)", "relative_intensity": 0, "raman_active": false, "kinetic_energy": "C 57%, H 33%", "motion": "bends C₆H₃O₂N groups"}, {"frequency_cm-1": 780, "symmetry": "Bg", "relative_intensity": null, "raman_active": true, "kinetic_energy": "C 60%, H 32%", "motion": "bends C₆H₃O₂N groups"}, {"frequency_cm-1": 780, "symmetry": "Bu (⊥ b)", "relative_intensity": 2, "raman_active": false, "kinetic_energy": "C 73%", "motion": "bends C₆H₃O₂N groups"}, {"frequency_cm-1": 788, "symmetry": "Ag", "relative_intensity": null, "raman_active": true, "kinetic_energy": "C 75%", "motion": "bends C₆H₃O₂N groups"}, {"frequency_cm-1": 803, "symmetry": "Bu (⊥ b)", "relative_intensity": 9, "raman_active": false, "kinetic_energy": "H 75%, C 20%", "motion": "turns H₂O groups"}, {"frequency_cm-1": 806, "symmetry": "Bg", "relative_intensity": null, "raman_active": true, "kinetic_energy": "H 54%, C 38%"}, {"frequency_cm-1": 808, "symmetry": "Ag", "relative_intensity": null, "raman_active": true, "kinetic_energy": "H 75%, C 20%", "motion": "turns H₂O groups"}, {"frequency_cm-1": 809, "symmetry": "Au (∥ b)", "relative_intensity": 0, "raman_active": false, "kinetic_energy": "H 48%, C 43%"}, {"frequency_cm-1": 843, "symmetry": "Ag", "relative_intensity": null, "raman_active": true, "kinetic_energy": "H 84%", "motion": "turns H₂O groups"}, {"frequency_cm-1": 848, "symmetry": "Bg", "relative_intensity": null, "raman_active": true, "kinetic_energy": "H 75%", "motion": "turns H₂O groups"}, {"frequency_cm-1": 849, "symmetry": "Bu (⊥ b)", "relative_intensity": 2, "raman_active": false, "kinetic_energy": "H 80%, C 16%", "motion": "turns H₂O groups"}, {"frequency_cm-1": 851, "symmetry": "Au (∥ b)", "relative_intensity": 0, "raman_active": false, "kinetic_energy": "H 80%", "motion": "turns H₂O groups"}, {"frequency_cm-1": 896, "symmetry": "Bg", "relative_intensity": null, "raman_active": true, "kinetic_energy": "C 44%, O 30%, H 21%"}, {"frequency_cm-1": 899, "symmetry": "Ag", "relative_intensity": null, "raman_active": true, "kinetic_energy": "C 43%, O 33%, H 18%"}, {"frequency_cm-1": 901, "symmetry": "Au (∥ b)", "relative_intensity": 0, "raman_active": false, "kinetic_energy": "C 41%, O 32%, H 21%"}, {"frequency_cm-1": 905, "symmetry": "Bu (⊥ b)", "relative_intensity": 0, "raman_active": false, "kinetic_energy": "C 40%, O 32%, H 23%"}, {"frequency_cm-1": 914, "symmetry": "Ag", "relative_intensity": null, "raman_active": true, "kinetic_energy": "H 57%, C 40%", "motion": "bends C₆H₃O₂N groups"}, {"frequency_cm-1": 915, "symmetry": "Bu (⊥ b)", "relative_intensity": 0, "raman_active": false, "kinetic_energy": "H 52%, C 42%", "motion": "bends C₆H₃O₂N groups"}, {"frequency_cm-1": 918, "symmetry": "Bg", "relative_intensity": null, "raman_active": true, "kinetic_energy": "H 60%, C 37%", "motion": "bends C₆H₃O₂N groups"}, {"frequency_cm-1": 918, "symmetry": "Au (∥ b)", "relative_intensity": 0, "raman_active": false, "kinetic_energy": "H 58%, C 38%", "motion": "bends C₆H₃O₂N groups"}, {"frequency_cm-1": 940, "symmetry": "Bu (⊥ b)", "relative_intensity": 0, "raman_active": false, "kinetic_energy": "H 74%, C 25%", "motion": "bends C₆H₃O₂N groups"}, {"frequency_cm-1": 942, "symmetry": "Au (∥ b)", "relative_intensity": 0, "raman_active": false, "kinetic_energy": "H 74%, C 24%", "motion": "bends C₆H₃O₂N groups"}, {"frequency_cm-1": 943, "symmetry": "Ag", "relative_intensity": null, "raman_active": true, "kinetic_energy": "H 73%, C 26%", "motion": "bends C₆H₃O₂N groups"}, {"frequency_cm-1": 944, "symmetry": "Bg", "relative_intensity": null, "raman_active": true, "kinetic_energy": "H 73%, C 25%", "motion": "bends C₆H₃O₂N groups"}, {"frequency_cm-1": 962, "symmetry": "Bu (⊥ b)", "relative_intensity": 0, "raman_active": false, "kinetic_energy": "H 68%, C 32%", "motion": "bends C₆H₃O₂N groups"}, {"frequency_cm-1": 962, "symmetry": "Bg", "relative_intensity": null, "raman_active": true, "kinetic_energy": "H 67%, C 31%", "motion": "bends C₆H₃O₂N groups"}, {"frequency_cm-1": 962, "symmetry": "Ag", "relative_intensity": null, "raman_active": true, "kinetic_energy": "H 68%, C 31%", "motion": "bends C₆H₃O₂N groups"}, {"frequency_cm-1": 963, "symmetry": "Au (∥ b)", "relative_intensity": 0, "raman_active": false, "kinetic_energy": "H 68%, C 31%", "motion": "bends C₆H₃O₂N groups"}, {"frequency_cm-1": 1041, "symmetry": "Au (∥ b)", "relative_intensity": 0, "raman_active": false, "kinetic_energy": "C 83%", "motion": "bends C₆H₃O₂N groups"}, {"frequency_cm-1": 1042, "symmetry": "Ag", "relative_intensity": null, "raman_active": true, "kinetic_energy": "C 82%", "motion": "bends C₆H₃O₂N groups"}, {"frequency_cm-1": 1042, "symmetry": "Bg", "relative_intensity": null, "raman_active": true, "kinetic_energy": "C 84%", "motion": "bends C₆H₃O₂N groups"}, {"frequency_cm-1": 1045, "symmetry": "Bu (⊥ b)", "relative_intensity": 0, "raman_active": false, "kinetic_energy": "C 82%", "motion": "bends C₆H₃O₂N groups"}, {"frequency_cm-1": 1108, "symmetry": "Au (∥ b)", "relative_intensity": 0, "raman_active": false, "kinetic_energy": "C 53%, H 34%"}, {"frequency_cm-1": 1108, "symmetry": "Bg", "relative_intensity": null, "raman_active": true, "kinetic_energy": "C 50%, H 41%"}, {"frequency_cm-1": 1111, "symmetry": "Ag", "relative_intensity": null, "raman_active": true, "kinetic_energy": "C 50%, H 40%"}, {"frequency_cm-1": 1111, "symmetry": "Bu (⊥ b)", "relative_intensity": 1, "raman_active": false, "kinetic_energy": "C 50%, H 40%"}, {"frequency_cm-1": 1141, "symmetry": "Au (∥ b)", "relative_intensity": 0, "raman_active": false, "kinetic_energy": "C 41%, H 39%"}, {"frequency_cm-1": 1144, "symmetry": "Ag", "relative_intensity": null, "raman_active": true, "kinetic_energy": "C 43%, H 35%, N 15%"}, {"frequency_cm-1": 1144, "symmetry": "Bu (⊥ b)", "relative_intensity": 0, "raman_active": false, "kinetic_energy": "C 43%, H 36%"}, {"frequency_cm-1": 1145, "symmetry": "Bg", "relative_intensity": null, "raman_active": true, "kinetic_energy": "C 43%, H 34%, N 16%"}, {"frequency_cm-1": 1201, "symmetry": "Au (∥ b)", "relative_intensity": 0, "raman_active": false, "kinetic_energy": "C 52%, H 40%"}, {"frequency_cm-1": 1201, "symmetry": "Ag", "relative_intensity": null, "raman_active": true, "kinetic_energy": "C 52%, H 39%"}, {"frequency_cm-1": 1202, "symmetry": "Bu (⊥ b)", "relative_intensity": 0, "raman_active": false, "kinetic_energy": "C 54%, H 36%"}, {"frequency_cm-1": 1202, "symmetry": "Bg", "relative_intensity": null, "raman_active": true, "kinetic_energy": "C 52%, H 39%"}, {"frequency_cm-1": 1310, "symmetry": "Ag", "relative_intensity": null, "raman_active": true, "kinetic_energy": "H 62%, C 32%", "motion": "bends C₆H₃O₂N groups"}, {"frequency_cm-1": 1310, "symmetry": "Bg", "relative_intensity": null, "raman_active": true, "kinetic_energy": "H 57%, C 35%", "motion": "bends C₆H₃O₂N groups"}, {"frequency_cm-1": 1311, "symmetry": "Au (∥ b)", "relative_intensity": 1, "raman_active": false, "kinetic_energy": "H 57%, C 35%", "motion": "bends C₆H₃O₂N groups"}, {"frequency_cm-1": 1312, "symmetry": "Bu (⊥ b)", "relative_intensity": 0, "raman_active": false, "kinetic_energy": "H 53%, C 37%", "motion": "bends C₆H₃O₂N groups"}, {"frequency_cm-1": 1321, "symmetry": "Ag", "relative_intensity": null, "raman_active": true, "kinetic_energy": "C 62%, N 24%", "motion": "stretches C–N antisymmetrically"}, {"frequency_cm-1": 1322, "symmetry": "Bg", "relative_intensity": null, "raman_active": true, "kinetic_energy": "C 58%, N 21%, H 19%"}, {"frequency_cm-1": 1322, "symmetry": "Bu (⊥ b)", "relative_intensity": 0, "raman_active": false, "kinetic_energy": "C 55%, H 24%, N 20%"}, {"frequency_cm-1": 1323, "symmetry": "Au (∥ b)", "relative_intensity": 1, "raman_active": false, "kinetic_energy": "C 57%, N 22%, H 20%"}, {"frequency_cm-1": 1390, "symmetry": "Au (∥ b)", "relative_intensity": 35, "raman_active": false, "kinetic_energy": "C 59%, O 32%", "motion": "stretches C–O symmetrically"}, {"frequency_cm-1": 1396, "symmetry": "Bg", "relative_intensity": null, "raman_active": true, "kinetic_energy": "C 60%, O 31%", "motion": "stretches C–O symmetrically"}, {"frequency_cm-1": 1397, "symmetry": "Ag", "relative_intensity": null, "raman_active": true, "kinetic_energy": "C 58%, O 31%", "motion": "stretches C–O symmetrically"}, {"frequency_cm-1": 1401, "symmetry": "Bu (⊥ b)", "relative_intensity": 1, "raman_active": false, "kinetic_energy": "C 56%, O 30%", "motion": "stretches C–O symmetrically"}, {"frequency_cm-1": 1437, "symmetry": "Bg", "relative_intensity": null, "raman_active": true, "kinetic_energy": "C 54%, H 33%"}, {"frequency_cm-1": 1437, "symmetry": "Bu (⊥ b)", "relative_intensity": 0, "raman_active": false, "kinetic_energy": "C 54%, H 33%"}, {"frequency_cm-1": 1437, "symmetry": "Au (∥ b)", "relative_intensity": 0, "raman_active": false, "kinetic_energy": "C 55%, H 33%"}, {"frequency_cm-1": 1437, "symmetry": "Ag", "relative_intensity": null, "raman_active": true, "kinetic_energy": "C 54%, H 34%"}, {"frequency_cm-1": 1449, "symmetry": "Bg", "relative_intensity": null, "raman_active": true, "kinetic_energy": "C 58%, H 29%", "motion": "stretches C–C"}, {"frequency_cm-1": 1449, "symmetry": "Ag", "relative_intensity": null, "raman_active": true, "kinetic_energy": "C 59%, H 27%", "motion": "stretches C–C"}, {"frequency_cm-1": 1450, "symmetry": "Au (∥ b)", "relative_intensity": 0, "raman_active": false, "kinetic_energy": "C 58%, H 27%", "motion": "stretches C–C"}, {"frequency_cm-1": 1453, "symmetry": "Bu (⊥ b)", "relative_intensity": 0, "raman_active": false, "kinetic_energy": "C 62%, H 25%", "motion": "stretches C–C"}, {"frequency_cm-1": 1542, "symmetry": "Bg", "relative_intensity": null, "raman_active": true, "kinetic_energy": "C 73%, O 18%", "motion": "stretches C–O antisymmetrically"}, {"frequency_cm-1": 1547, "symmetry": "Ag", "relative_intensity": null, "raman_active": true, "kinetic_energy": "C 71%, O 25%", "motion": "stretches C–O antisymmetrically"}, {"frequency_cm-1": 1548, "symmetry": "Au (∥ b)", "relative_intensity": 8, "raman_active": false, "kinetic_energy": "C 75%"}, {"frequency_cm-1": 1551, "symmetry": "Bu (⊥ b)", "relative_intensity": 34, "raman_active": false, "kinetic_energy": "C 74%"}, {"frequency_cm-1": 1567, "symmetry": "Ag", "relative_intensity": null, "raman_active": true, "kinetic_energy": "C 82%", "motion": "stretches C–C"}, {"frequency_cm-1": 1576, "symmetry": "Au (∥ b)", "relative_intensity": 1, "raman_active": false, "kinetic_energy": "C 78%"}, {"frequency_cm-1": 1576, "symmetry": "Bg", "relative_intensity": null, "raman_active": true, "kinetic_energy": "C 80%"}, {"frequency_cm-1": 1581, "symmetry": "Bu (⊥ b)", "relative_intensity": 11, "raman_active": false, "kinetic_energy": "C 77%"}, {"frequency_cm-1": 1602, "symmetry": "Ag", "relative_intensity": null, "raman_active": true, "kinetic_energy": "C 83%", "motion": "stretches C–C antisymmetrically"}, {"frequency_cm-1": 1602, "symmetry": "Au (∥ b)", "relative_intensity": 0, "raman_active": false, "kinetic_energy": "C 83%", "motion": "stretches C–C antisymmetrically"}, {"frequency_cm-1": 1604, "symmetry": "Bu (⊥ b)", "relative_intensity": 4, "raman_active": false, "kinetic_energy": "C 82%"}, {"frequency_cm-1": 1610, "symmetry": "Bg", "relative_intensity": null, "raman_active": true, "kinetic_energy": "C 82%"}, {"frequency_cm-1": 1656, "symmetry": "Ag", "relative_intensity": null, "raman_active": true, "kinetic_energy": "H 93%", "motion": "bends H₂O groups"}, {"frequency_cm-1": 1658, "symmetry": "Bu (⊥ b)", "relative_intensity": 4, "raman_active": false, "kinetic_energy": "H 90%", "motion": "bends H₂O groups"}, {"frequency_cm-1": 1684, "symmetry": "Au (∥ b)", "relative_intensity": 2, "raman_active": false, "kinetic_energy": "H 93%", "motion": "bends H₂O groups"}, {"frequency_cm-1": 1686, "symmetry": "Bg", "relative_intensity": null, "raman_active": true, "kinetic_energy": "H 93%", "motion": "bends H₂O groups"}, {"frequency_cm-1": 3071, "symmetry": "Ag", "relative_intensity": null, "raman_active": true, "kinetic_energy": "H 93%", "motion": "stretches O–H"}, {"frequency_cm-1": 3078, "symmetry": "Bu (⊥ b)", "relative_intensity": 8, "raman_active": false, "kinetic_energy": "H 93%", "motion": "stretches O–H"}, {"frequency_cm-1": 3098, "symmetry": "Au (∥ b)", "relative_intensity": 100, "raman_active": false, "kinetic_energy": "H 94%", "motion": "stretches O–H"}, {"frequency_cm-1": 3106, "symmetry": "Bg", "relative_intensity": null, "raman_active": true, "kinetic_energy": "H 94%", "motion": "stretches O–H"}, {"frequency_cm-1": 3177, "symmetry": "Au (∥ b)", "relative_intensity": 0, "raman_active": false, "kinetic_energy": "H 92%", "motion": "stretches C–H"}, {"frequency_cm-1": 3177, "symmetry": "Ag", "relative_intensity": null, "raman_active": true, "kinetic_energy": "H 92%", "motion": "stretches C–H"}, {"frequency_cm-1": 3178, "symmetry": "Bg", "relative_intensity": null, "raman_active": true, "kinetic_energy": "H 92%", "motion": "stretches C–H"}, {"frequency_cm-1": 3178, "symmetry": "Bu (⊥ b)", "relative_intensity": 0, "raman_active": false, "kinetic_energy": "H 92%", "motion": "stretches C–H"}, {"frequency_cm-1": 3190, "symmetry": "Ag", "relative_intensity": null, "raman_active": true, "kinetic_energy": "H 92%", "motion": "stretches C–H"}, {"frequency_cm-1": 3190, "symmetry": "Bg", "relative_intensity": null, "raman_active": true, "kinetic_energy": "H 92%", "motion": "stretches C–H"}, {"frequency_cm-1": 3191, "symmetry": "Au (∥ b)", "relative_intensity": 2, "raman_active": false, "kinetic_energy": "H 92%", "motion": "stretches C–H"}, {"frequency_cm-1": 3192, "symmetry": "Bu (⊥ b)", "relative_intensity": 2, "raman_active": false, "kinetic_energy": "H 92%", "motion": "stretches C–H"}, {"frequency_cm-1": 3216, "symmetry": "Bu (⊥ b)", "relative_intensity": 0, "raman_active": false, "kinetic_energy": "H 92%", "motion": "stretches C–H"}, {"frequency_cm-1": 3216, "symmetry": "Ag", "relative_intensity": null, "raman_active": true, "kinetic_energy": "H 92%", "motion": "stretches C–H"}, {"frequency_cm-1": 3217, "symmetry": "Bg", "relative_intensity": null, "raman_active": true, "kinetic_energy": "H 92%", "motion": "stretches C–H"}, {"frequency_cm-1": 3217, "symmetry": "Au (∥ b)", "relative_intensity": 0, "raman_active": false, "kinetic_energy": "H 92%", "motion": "stretches C–H"}, {"frequency_cm-1": 3410, "symmetry": "Ag", "relative_intensity": null, "raman_active": true, "kinetic_energy": "H 94%", "motion": "stretches O–H"}, {"frequency_cm-1": 3414, "symmetry": "Bu (⊥ b)", "relative_intensity": 44, "raman_active": false, "kinetic_energy": "H 94%", "motion": "stretches O–H"}, {"frequency_cm-1": 3425, "symmetry": "Bg", "relative_intensity": null, "raman_active": true, "kinetic_energy": "H 93%", "motion": "stretches O–H"}, {"frequency_cm-1": 3428, "symmetry": "Au (∥ b)", "relative_intensity": 10, "raman_active": false, "kinetic_energy": "H 93%", "motion": "stretches O–H"}]}, "structure": {"cell": {"a": 10.179, "b": 9.935, "c": 6.927, "beta": 96.14}, "sites": [["N", "4e", 0.1485, 0.1502, 0.9843], ["H", "4e", 0.0139, 0.2068, 0.3736], ["H", "4e", 0.1611, 0.7296, 0.4607], ["H", "4e", 0.1687, 0.6243, 0.2877], ["H", "4e", 0.2994, 0.0204, 0.0851], ["H", "4e", 0.3947, 0.057, 0.6017], ["Fe", "2a", 0, 0, 0], ["C", "4e", 0.1138, 0.2227, 0.4398], ["C", "4e", 0.1533, 0.5262, 0.9328], ["C", "4e", 0.1989, 0.1146, 0.4796], ["C", "4e", 0.2735, 0.125, 0.0575], ["C", "4e", 0.3268, 0.1393, 0.5655], ["C", "4e", 0.3642, 0.2278, 0.0976], ["O", "4e", 0.0696, 0.5459, 0.7881], ["O", "4e", 0.1407, 0.6355, 0.4178], ["O", "4e", 0.2016, 0.6186, 0.0438], ["Br", "4e", 0.4623, 0.6838, 0.2976]], "relaxed_in": "r²SCAN+rVV10", "starting_structure": "a measured one from the Crystallography Open Database"}, "ground_state": {"method": "r²SCAN+rVV10", "program": "dft", "energy_above_hull_meV_per_atom": 238, "magnetic_order": "ferromagnetic", "kind_of_order_is_decided_in_this_method": false}, "notes_on_the_results": {"notes": ["The Born charges, as means over directions and each element's atoms, are 0.06 for N, 0.40 for H, 1.60 for Fe, 0.33 for C, −1.53 for O and −0.24 for Br. A line's dipole needn't follow from the mean Born charges, since their principal values run from −0.59 to 1.12 for N, from 0.06 to 1.85 for H, from −0.14 to 2.75 for Fe, from −0.81 to 3.30 for C, from −3.00 to −0.51 for O and from −0.60 to −0.04 for Br.", "The remaining notes are on the crystal's structure and ground state.", "Its volume ends 5% smaller than in the measured structure from which it began. The calculation leaves out thermal and zero-point expansion.", "The magnetic order is undecided, since the lowest states are too close to rank with confidence."]}, "run_times": {"this_property": ["r²SCAN+rVV10 finite-difference Γ-point phonons with their ground state (66 atoms, 36 k-points, spin-polarised): 95 min on 16 vCPUs (Intel Xeon).", "r²SCAN+rVV10 single point with Berry-phase polarisation, 100 runs (66 atoms, 96 k-points, spin-polarised): 97 s to 11 min each on 16 vCPUs, summing to 4.8 h.", "HSE06 single point (66 atoms, 16 k-points, spin-polarised): 1.9 min on 16 vCPUs (AMD EPYC).", "HSE06 DFPT permittivity and Born charges with their ground state (66 atoms, 16 k-points, further k-points of its own for the field's response, spin-polarised): 12 min on 32 vCPUs (AMD EPYC).", "Together these used 109 vCPU-hours."]}}